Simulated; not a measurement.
{"formula": "Al7BN8", "space_group": "Cm", "property": "a dopant's or impurity's charge states, levels and formation energy", "of": {"defect": "Bi on B's site"}, "series": ["Guests on B's site in Al7BN8 (Cm)", "Bi on B's site in different crystals"], "results": {"r²SCAN": {"method": {"name": "r²SCAN supercell at one k-point, searched from several starting structures in PBEsol, corrected for its size, and set against HSE06's band edges, with the energies of the states that are stable or nearly so from a larger supercell of 240 atoms", "program": "VASP 6.6.1 for the supercells and the alignment of the band edges, and our DFT code for the host's permittivities, gap in HSE06 and competing phases, with our own scripts for the search, the relaxations and the size correction", "known_error": "As it's run here, against 16 measured levels of s and p elements on a site (12 in Si or Ge), this method was 0.09 eV off on average, or 7% of the gap (34% at worst), where guessing mid-gap is 31% off. That passed our mark. It gave no value for 2 more. The tests of the method as it's run here weren't blind: the calculation, and our rules for which values count, were refined after results on those cases had been seen, though nothing was fitted to them. Formation energies were checked only for 8 interstitial 3d metals in Si, and were 0.43 eV (16%) from measured ones on average, and mostly too low.", "formation_energies": "They are VASP's, all lowered by 0.01 eV, which is our DFT code's difference from it on single points at a charge of 0, each with its own elements. That is because VASP's PAW files here are lighter. At a charge of −4 the shifted energy still lies about 0.20 eV above our DFT code's."}, "values": {"host_band_gap_in_HSE06_eV": 5.08, "stable_charges": [2, 1, 0, -2], "further_charges_may_be_stable": true, "transition_levels": [{"charges": "+2/+1", "above_valence_band_eV": 1.38, "below_conduction_band_eV": 3.7}, {"charges": "+1/0", "above_valence_band_eV": 2.0, "below_conduction_band_eV": 3.09}, {"charges": "0/-2", "above_valence_band_eV": 4.33, "below_conduction_band_eV": 0.76}], "formation_energy_with_fermi_level_at_valence_band_top_eV": {"+2": -1.21, "+1": 0.18, "0": 2.18, "-1": 6.54, "-2": 10.83}, "formation_energy_with_fermi_level_in_mid_gap_eV": 2.18, "growth_for_these_energies": {"favours_the_defect": "most", "chemical_potentials_from_elements_at_0_K_eV": {"Bi": 0.0, "B": -1.72}, "in_equilibrium_with": ["the phases into which the crystal would decompose, in its place", "elemental Bi", "N₂ gas at 1000 K and 1 bar", "solid BN from the Materials Project"]}, "unpaired_electrons": {"+2": 0, "+1": 1, "0": 0, "-2": 0}, "capture_of_a_carrier": {"charge_before": 1, "captures": "electron", "zero_phonon_line_eV": 3.09, "relaxation_energy_eV": 0.66, "mean_phonon_energy_meV": 83, "huang_rhys_factor": 7.9, "classical_barrier_to_nonradiative_capture_eV": 2.25, "emission_peak_if_radiative_eV": 2.43, "emission_width_at_300_K_eV": 0.57}}, "bader_charges": {"method": "Bader's partition of r²SCAN's density in our DFT code, on VASP's structures and spins, in units of e. They are usually much smaller than formal charges.", "by_the_cell's_charge": {"+2": {"guest": 1.95, "atom_that_it_replaces": 2.16, "nearest_neighbours": [{"element": "N", "count": 4, "mean_charge": -2.01, "in_the_perfect_crystal": -2.41}]}, "+1": {"guest": 1.67, "atom_that_it_replaces": 2.16, "nearest_neighbours": [{"element": "N", "count": 4, "mean_charge": -2.12, "in_the_perfect_crystal": -2.41}]}, "0": {"guest": 1.49, "atom_that_it_replaces": 2.16, "nearest_neighbours": [{"element": "N", "count": 4, "mean_charge": -2.26, "in_the_perfect_crystal": -2.41}]}, "−2": {"guest": 0.36, "atom_that_it_replaces": 2.16, "nearest_neighbours": [{"element": "N", "count": 3, "mean_charge": -2.3, "in_the_perfect_crystal": -2.41}]}, "−4": {"guest": -0.71, "atom_that_it_replaces": 2.16, "nearest_neighbours": [{"element": "N", "count": 1, "mean_charge": -2.3, "in_the_perfect_crystal": -2.43}]}}}, "second_code": {"method": "Our DFT code repeated the stable states in r²SCAN as single points on VASP's structures and spins, with its own PAW files and its own energies of the elements. It then searched each for a lower electronic state, with the spin free and the atoms held. The structures, the band edges, any change in a larger supercell and any hydrogen-like estimate are taken from the first calculation, so those aren't checked.", "levels_above_valence_band": {"(+2/+1)": {"VASP_eV": 1.38, "dft_eV": 1.46, "difference_as_percent_of_the_gap": 1.6}, "(+1/0)": {"VASP_eV": 2.0, "dft_eV": 2.02, "difference_as_percent_of_the_gap": 0.5}, "(0/−2)": {"VASP_eV": 4.33, "dft_eV": 4.29, "difference_as_percent_of_the_gap": -0.8}}, "formation_energy_from_the_elements_in_mid_gap": {"VASP_eV": 3.9, "dft_eV": 3.89, "difference_as_percent": -0.2}, "search_by_charge": {"+2": "It found no state more than 0.05 eV lower.", "+1": "It found no state more than 0.05 eV lower.", "0": "It found no state more than 0.05 eV lower.", "−2": "It found no state more than 0.05 eV lower.", "−4": "It found no state more than 0.05 eV lower."}}, "g0w0": {"method": "Our DFT code ran G₀W₀ from r²SCAN, without spin–orbit coupling, on the host's own cell, with a k-mesh of 3×3×3, and on the defect's closed shells, with the supercell's 96 sites and one k-point. A closed shell's quasiparticle gives the level with the atoms held, and our own code corrects that for the cell's size, taking its charge as a point. VASP's energy of the relaxation that follows is added where an electron leaves, and subtracted where one arrives. A level that takes several electrons at once is the mean of its steps. These levels weren't converged in the cell's size or checked against measurements, and a d or f level can depend strongly on the functional from which G₀W₀ starts.", "host's_gap_eV": 5.84, "levels": {"(+2/+1)": {"r²SCAN's_level_as_percent_of_HSE06's_gap": 27, "G₀W₀'s_level_above_its_valence_band_eV": 1.65, "as_percent_of_its_gap": 28, "steps": [{"from_charge": 2, "to_charge": 1, "G₀W₀'s_level_with_the_atoms_held_eV": 2.44, "r²SCAN's_relaxation_energy_eV": 0.78, "change_in_a_larger_supercell_eV": -0.01}]}, "(+1/0)": {"r²SCAN's_level_as_percent_of_HSE06's_gap": 39, "G₀W₀'s_level_above_its_valence_band_eV": 2.19, "as_percent_of_its_gap": 37, "steps": [{"from_charge": 0, "to_charge": 1, "G₀W₀'s_level_with_the_atoms_held_eV": 1.71, "r²SCAN's_relaxation_energy_eV": 0.58, "change_in_a_larger_supercell_eV": -0.1}]}, "(0/−2)": {"r²SCAN's_level_as_percent_of_HSE06's_gap": 85, "G₀W₀'s_level_above_its_valence_band_eV": 4.56, "as_percent_of_its_gap": 78, "steps": [{"from_charge": 0, "to_charge": -1, "G₀W₀'s_level_with_the_atoms_held_eV": 5.77, "r²SCAN's_relaxation_energy_eV": 0.99, "change_in_a_larger_supercell_eV": -0.12}, {"from_charge": -2, "to_charge": -1, "G₀W₀'s_level_with_the_atoms_held_eV": 3.47, "r²SCAN's_relaxation_energy_eV": 1.01, "change_in_a_larger_supercell_eV": -0.02}]}}}}, "HSE06": {"method": {"name": "HSE06 supercell at one k-point, with the atoms relaxed from where r²SCAN left them after a search in PBEsol, and corrected for its size, with r²SCAN's changes of energy in a larger supercell of 240 atoms", "program": "Our DFT code, after the semilocal runs in VASP 6.6.1, with our own scripts for the search, the relaxations and the size correction", "known_error": "As it's run here, against 18 measured levels of s and p elements on a site (13 in Si or Ge), this method was 0.08 eV off on average, or 9% of the gap (36% at worst), and mostly too high, where guessing mid-gap is 32% off. That passed our mark. The tests of the method as it's run here weren't blind: the calculation, and our rules for which values count, were refined after results on those cases had been seen, though nothing was fitted to them."}, "values": {"host_band_gap_eV": 5.04, "stable_charges": null, "transition_levels": [{"charges": "+2/+1", "above_valence_band_eV": 1.46, "below_conduction_band_eV": 3.59}, {"charges": "+1/0", "above_valence_band_eV": 1.92, "below_conduction_band_eV": 3.12}, {"charges": "0/-2", "above_valence_band_eV": 4.09, "below_conduction_band_eV": 0.95}, {"charges": "-2/-4", "above_valence_band_eV": null, "below_conduction_band_eV": null}], "capture_of_a_carrier": {"charge_before": 1, "captures": "electron", "zero_phonon_line_eV": 3.12, "relaxation_energy_eV": 0.72, "mean_phonon_energy_meV": 83, "huang_rhys_factor": 8.7, "classical_barrier_to_nonradiative_capture_eV": 2.0, "emission_peak_if_radiative_eV": 2.4, "emission_width_at_300_K_eV": 0.6}}}, "DD-RSH-CAM": {"method": {"name": "DD-RSH-CAM supercell at one k-point, with the atoms relaxed from where r²SCAN left them after a search in PBEsol, and corrected for its size, with r²SCAN's changes of energy in a larger supercell of 240 atoms", "program": "Our DFT code, after the semilocal runs in VASP 6.6.1, with our own scripts for the search, the relaxations and the size correction", "known_error": "As it's run here, against 16 measured levels of s and p elements on a site (13 in Si or Ge), this method was 0.10 eV off on average, or 10% of the gap (42% at worst), and mostly too high, where guessing mid-gap is 31% off. That passed our mark. It gave no value for 2 more. The tests of the method as it's run here weren't blind: the calculation, and our rules for which values count, were refined after results on those cases had been seen, though nothing was fitted to them."}, "values": {"host_band_gap_eV": 5.89, "stable_charges": null, "transition_levels": [{"charges": "+2/+1", "above_valence_band_eV": 2.08, "below_conduction_band_eV": 3.81}, {"charges": "+1/0", "above_valence_band_eV": 2.59, "below_conduction_band_eV": 3.3}, {"charges": "0/-2", "above_valence_band_eV": 4.66, "below_conduction_band_eV": 1.24}, {"charges": "-2/-4", "above_valence_band_eV": null, "below_conduction_band_eV": null}], "capture_of_a_carrier": {"charge_before": 1, "captures": "electron", "zero_phonon_line_eV": 3.3, "relaxation_energy_eV": 0.73, "mean_phonon_energy_meV": 83, "huang_rhys_factor": 8.8, "classical_barrier_to_nonradiative_capture_eV": 2.27, "emission_peak_if_radiative_eV": 2.57, "emission_width_at_300_K_eV": 0.6}}}}, "agreement": "This defect has no settled list of stable charges in HSE06 or DD-RSH-CAM, so the functionals aren't compared on those, or on whether it has donor or acceptor levels. Of the levels that can be compared, (+2/+1) differs most: r²SCAN, HSE06 and DD-RSH-CAM put it 27%, 29% and 35% of the way up their gaps, and differ by 8% of the gap. Levels that aren't settled in HSE06 and DD-RSH-CAM are left out of this comparison, and may differ more. These results aren't independent: the hybrids start from r²SCAN's structures and spins, or from each other's, and try no other charge, and r²SCAN takes HSE06's band edges.", "formation_energy_from_the_elements_in_mid_gap": {"about": "The guest comes from its element at 0 K, and any atom that it replaces returns to its own, so no compound limits their chemical potentials. The Fermi level is in the middle of HSE06's gap, and each method has its own lowest charge there. The elements have r²SCAN's structures and magnetic orders in each method, but for weak moments and moves worth under 0.05 eV, and any change that r²SCAN found in a larger supercell is added in each. Unless it's noted otherwise, the r²SCAN and rev-vdW-DF2 values are VASP's, shifted by our DFT code's difference from it on single points in r²SCAN. The HSE06 value comes from the same code and supercells as its levels, with no dispersion forces. The rev-vdW-DF2 value comes from single points in VASP on r²SCAN's structures and spins, at each charge within 0.5 eV of the lowest in r²SCAN. HSE06's and rev-vdW-DF2's formation energies haven't been checked against measurements.", "r²SCAN": {"program": "VASP, shifted towards our DFT code", "charge": 0, "energy_eV": 3.89}, "HSE06": {"no_value": "It isn't settled in this method."}, "rev-vdW-DF2": {"program": "VASP, shifted towards our DFT code", "charge": 0, "energy_eV": 3.91}, "agreement": {"on_the_sign": "they agree", "spread_eV": 0.02, "spread_as_percent_of_the_mean_size": 1}}, "explaining_quantities": {"about": "These are for the first supercell, and the charges that came out stable, except those whose energy is only an estimate. Each functional relaxes from the last one's structure, and stops once it's predicted to gain under 8 meV more (16 in r²SCAN, after its first step), so distances may be a few hundredths of an Å off its own minimum, or still the last one's. One k-point can split bonds that should be equal, by as much as 6% for a soft centre in a narrow gap, and so a splitting of that size doesn't show a real distortion. A guest's move off its site may be false too. Orbitals are Kohn–Sham ones at the supercell's one k-point, which misses the band edges, and count from that functional's own valence-band top with no correction for the cell's charge, so they aren't transition levels. The nearest atoms needn't all be bonded.", "host_band_edges_on_r²SCAN's_structure_with_the_mean_potentials_aligned": {"r²SCAN": {"valence_band_top_eV": 0.0, "conduction_band_bottom_eV": 4.35}, "HSE06": {"valence_band_top_eV": -0.65, "conduction_band_bottom_eV": 4.43}}, "host_static_permittivity_in_r²SCAN_principal_values": [8.9, 9.5, 9.6], "r²SCAN": {"moments_and_shares": "within VASP's atomic spheres", "nearest_atoms_of_the_replaced_atom_Å": {"N": [1.63, 1.68, 1.71, 1.71]}, "by_charge": {"+2": {"nearest_atoms_Å": {"N": [2.11, 2.12, 2.12, 2.12]}, "guest_off_its_site_Å": 0.09, "largest_move_of_a_host_atom_Å": 0.44, "the_cell's_moment_μB": 0, "highest_filled_orbital": {"eV": -0.26, "percent_on_the_guest": 0}, "lowest_empty_orbital": {"eV": 1.56, "percent_on_the_guest": 25}}, "+1": {"nearest_atoms_Å": {"N": [2.2, 2.21, 2.22, 2.22]}, "guest_off_its_site_Å": 0.11, "largest_move_of_a_host_atom_Å": 0.56, "the_cell's_moment_μB": 1, "moment_on_the_guest_μB": 0.06, "highest_filled_orbital": {"eV": 1.08, "percent_on_the_guest": 22}, "lowest_empty_orbital": {"eV": 1.86, "percent_on_the_guest": 23}}, "0": {"nearest_atoms_Å": {"N": [2.28, 2.28, 2.32, 2.33]}, "guest_off_its_site_Å": 0.12, "largest_move_of_a_host_atom_Å": 0.68, "the_cell's_moment_μB": 0, "highest_filled_orbital": {"eV": 1.44, "percent_on_the_guest": 20}, "lowest_empty_orbital": {"eV": 4.37, "percent_on_the_guest": 52}}, "-2": {"nearest_atoms_Å": {"N": [2.32, 2.4, 2.41], "Al": [2.86, 2.86]}, "guest_off_its_site_Å": 0.3, "largest_move_of_a_host_atom_Å": 1.28, "the_cell's_moment_μB": 0, "highest_filled_orbital": {"eV": 2.52, "percent_on_the_guest": 54}, "lowest_empty_orbital": {"eV": 4.4, "percent_on_the_guest": 49}}, "-4": {"is_settled": false, "nearest_atoms_Å": {"N": [2.28, 2.94, 3.0, 3.01]}, "guest_off_its_site_Å": 0.04, "largest_move_of_a_host_atom_Å": 1.38, "the_cell's_moment_μB": 0, "highest_filled_orbital": {"eV": 2.49, "percent_on_the_guest": 55}, "lowest_empty_orbital": {"eV": 4.54, "percent_on_the_guest": 42}}}}, "HSE06": {"moments_and_shares": "Hirshfeld's and Voronoi's, in our DFT code", "nearest_atoms_of_the_replaced_atom_Å": {"N": [1.63, 1.68, 1.71, 1.71]}, "by_charge": {"+2": {"is_settled": false, "nearest_atoms_Å": {"N": [2.08, 2.09, 2.09, 2.09]}, "guest_off_its_site_Å": 0.08, "largest_move_of_a_host_atom_Å": 0.42, "the_cell's_moment_μB": 0, "highest_filled_orbital": {"eV": -0.28, "percent_on_the_guest": 0}, "lowest_empty_orbital": {"eV": 2.68, "percent_on_the_guest": 22}}, "+1": {"is_settled": false, "nearest_atoms_Å": {"N": [2.18, 2.19, 2.21, 2.21]}, "guest_off_its_site_Å": 0.11, "largest_move_of_a_host_atom_Å": 0.55, "the_cell's_moment_μB": 1, "moment_on_the_guest_μB": 0.14, "highest_filled_orbital": {"eV": 1.39, "percent_on_the_guest": 19}, "lowest_empty_orbital": {"eV": 2.8, "percent_on_the_guest": 19}}, "0": {"is_settled": false, "nearest_atoms_Å": {"N": [2.24, 2.26, 2.32, 2.33]}, "guest_off_its_site_Å": 0.12, "largest_move_of_a_host_atom_Å": 0.67, "the_cell's_moment_μB": 0, "highest_filled_orbital": {"eV": 1.7, "percent_on_the_guest": 16}, "lowest_empty_orbital": {"eV": 5.16, "percent_on_the_guest": 27}}, "-2": {"is_settled": false, "nearest_atoms_Å": {"N": [2.29, 2.39, 2.4], "Al": [2.86]}, "guest_off_its_site_Å": 0.31, "largest_move_of_a_host_atom_Å": 1.28, "the_cell's_moment_μB": 0, "highest_filled_orbital": {"eV": 2.71, "percent_on_the_guest": 35}, "lowest_empty_orbital": {"eV": 5.12, "percent_on_the_guest": 28}}, "-4": {"is_settled": false, "nearest_atoms_Å": {"N": [2.25, 2.96, 3.02, 3.03]}, "guest_off_its_site_Å": 0.05, "largest_move_of_a_host_atom_Å": 1.4, "the_cell's_moment_μB": 0, "highest_filled_orbital": {"eV": 2.64, "percent_on_the_guest": 37}, "lowest_empty_orbital": {"eV": 5.24, "percent_on_the_guest": 24}}}}, "DD-RSH-CAM": {"moments_and_shares": "Hirshfeld's and Voronoi's, in our DFT code", "nearest_atoms_of_the_replaced_atom_Å": {"N": [1.63, 1.68, 1.71, 1.71]}, "by_charge": {"+2": {"is_settled": false, "nearest_atoms_Å": {"N": [2.08, 2.09, 2.09, 2.09]}, "guest_off_its_site_Å": 0.08, "largest_move_of_a_host_atom_Å": 0.41, "the_cell's_moment_μB": 0, "highest_filled_orbital": {"eV": -0.3, "percent_on_the_guest": 0}, "lowest_empty_orbital": {"eV": 3.74, "percent_on_the_guest": 23}}, "+1": {"is_settled": false, "nearest_atoms_Å": {"N": [2.17, 2.19, 2.2, 2.2]}, "guest_off_its_site_Å": 0.11, "largest_move_of_a_host_atom_Å": 0.55, "the_cell's_moment_μB": 1, "moment_on_the_guest_μB": 0.12, "highest_filled_orbital": {"eV": 1.54, "percent_on_the_guest": 20}, "lowest_empty_orbital": {"eV": 3.9, "percent_on_the_guest": 19}}, "0": {"is_settled": false, "nearest_atoms_Å": {"N": [2.25, 2.26, 2.32, 2.33]}, "guest_off_its_site_Å": 0.13, "largest_move_of_a_host_atom_Å": 0.68, "the_cell's_moment_μB": 0, "highest_filled_orbital": {"eV": 1.88, "percent_on_the_guest": 17}, "lowest_empty_orbital": {"eV": 6.0, "percent_on_the_guest": 27}}, "-2": {"is_settled": false, "nearest_atoms_Å": {"N": [2.29, 2.39, 2.4], "Al": [2.86]}, "guest_off_its_site_Å": 0.31, "largest_move_of_a_host_atom_Å": 1.27, "the_cell's_moment_μB": 0, "highest_filled_orbital": {"eV": 2.94, "percent_on_the_guest": 36}, "lowest_empty_orbital": {"eV": 6.04, "percent_on_the_guest": 28}}, "-4": {"is_settled": false, "nearest_atoms_Å": {"N": [2.25, 2.98, 3.02], "Al": [3.02]}, "guest_off_its_site_Å": 0.07, "largest_move_of_a_host_atom_Å": 1.39, "the_cell's_moment_μB": 0, "highest_filled_orbital": {"eV": 2.88, "percent_on_the_guest": 38}, "lowest_empty_orbital": {"eV": 6.18, "percent_on_the_guest": 24}}}}}, "structure": {"host": {"relaxed_in": "r²SCAN", "relaxed_by": "our DFT code", "cell": {"a": 9.766, "b": 6.092, "c": 7.183, "beta": 132.7}, "sites": [["Al", "2a", 0, 0, 0], ["Al", "2a", 0.0951, 0, 0.6771], ["Al", "2a", 0.5158, 0, 0.004], ["Al", "4b", 0.2637, 0.2519, 0.5113], ["Al", "4b", 0.3422, 0.2447, 0.1726], ["B", "2a", 0.5887, 0, 0.6741], ["N", "2a", 0.3234, 0, 0.0039], ["N", "2a", 0.4203, 0, 0.671], ["N", "2a", 0.7938, 0, 0.9766], ["N", "2a", 0.9055, 0, 0.6749], ["N", "4b", 0.0727, 0.2707, 0.5221], ["N", "4b", 0.1504, 0.2458, 0.1743]], "starting_structure": "an ordered model of a disordered alloy, made by putting other elements into a structure from the Materials Project or the Crystallography Open Database and relaxing it with the learned potential PET-OMat"}, "defect_in_r²SCAN": {"supercell_vectors_Å": [[9.766, 0.0, 0.005], [4.883, -9.137, 0.003], [-0.018, 0.0, -10.558]], "the_16_nearest_atoms_from_the_guest_by_charge_Å": {"+2": [["N", 0.57, 0.0, 2.03], ["N", 0.65, -1.76, -0.98], ["N", 0.65, 1.76, -0.98], ["N", -2.12, 0.0, 0.02], ["N", 2.88, 0.0, 0.04], ["Al", 2.47, 0.0, 1.86], ["Al", 2.57, -1.6, -0.88], ["Al", 2.57, 1.6, -0.88], ["Al", -2.56, 0.0, 1.86], ["Al", -0.06, -1.57, -2.75], ["Al", -0.06, 1.58, -2.75], ["Al", -2.62, -1.6, -0.88], ["Al", -2.62, 1.61, -0.88], ["Al", -0.05, -3.2, 0.05], ["Al", -0.05, 3.2, 0.05], ["Al", -0.06, -1.63, 2.79]], "+1": [["N", 0.57, 0.0, 2.12], ["N", -2.21, 0.0, 0.04], ["N", 0.68, -1.86, -1.0], ["N", 0.68, 1.86, -1.0], ["N", 2.87, 0.0, 0.06], ["Al", 2.44, 0.0, 1.89], ["Al", 2.55, -1.61, -0.87], ["Al", 2.55, 1.61, -0.86], ["Al", -0.06, 1.59, -2.71], ["Al", -0.06, -1.59, -2.71], ["Al", -2.57, 0.0, 1.87], ["Al", -2.63, -1.59, -0.84], ["Al", -2.63, 1.59, -0.84], ["Al", -0.06, -3.2, 0.06], ["Al", -0.06, 3.2, 0.06], ["Al", -0.06, -1.62, 2.82]], "0": [["N", 0.58, 0.0, 2.2], ["N", -2.28, 0.01, 0.07], ["N", 0.71, -1.96, -1.03], ["N", 0.7, 1.96, -1.04], ["N", 2.86, 0.0, 0.07], ["Al", 2.42, 0.0, 1.92], ["Al", 2.53, -1.62, -0.85], ["Al", 2.53, 1.63, -0.86], ["Al", -0.05, -1.6, -2.68], ["Al", -0.05, 1.61, -2.68], ["Al", -2.64, -1.58, -0.81], ["Al", -2.64, 1.59, -0.81], ["Al", -2.59, 0.0, 1.88], ["Al", -0.05, -3.2, 0.06], ["Al", -0.05, 3.21, 0.06], ["Al", -0.07, -1.6, 2.83]], "-2": [["N", -2.3, 0.0, 0.28], ["N", 0.84, 2.09, -0.84], ["N", 0.85, -2.09, -0.84], ["Al", 0.02, -1.52, -2.42], ["Al", 0.02, 1.52, -2.43], ["N", 2.93, 0.0, 0.34], ["Al", -2.57, -1.58, -0.61], ["Al", -2.57, 1.58, -0.61], ["Al", 2.61, 1.62, -0.61], ["Al", 2.61, -1.62, -0.61], ["Al", 0.03, 3.21, 0.3], ["Al", 0.03, -3.21, 0.3], ["Al", -2.48, 0.0, 2.09], ["N", 0.82, 0.0, 3.14], ["Al", 2.41, 0.0, 2.2], ["N", -1.89, 1.52, -2.35]], "-4, not settled": [["N", -2.28, 0.0, 0.01], ["N", 2.94, 0.0, 0.07], ["N", 1.06, -2.45, -1.37], ["N", 1.06, 2.45, -1.38], ["Al", -2.44, 0.0, 1.82], ["Al", -2.48, 1.59, -0.86], ["Al", -2.49, -1.6, -0.86], ["N", 0.93, 0.0, 2.95], ["Al", 0.1, -1.56, -2.69], ["Al", 0.1, 1.55, -2.69], ["Al", 0.08, 3.13, -0.01], ["Al", 0.08, -3.14, -0.01], ["Al", 0.07, 1.6, 2.72], ["Al", 0.07, -1.6, 2.72], ["Al", 2.49, 0.0, 1.96], ["Al", 2.62, 1.62, -0.91]]}}}, "notes": {"on all the methods": ["Charges from +2 to −4 were calculated, in a supercell of 96 atoms whose images lie 9.8 Å apart. There, at one mean-value k-point, away from Γ, VASP relaxed 106 defect structures with PBEsol, and then, with r²SCAN, the best at each charge that the defect held. A relaxation stops, often at its first step in the second functional, once it is predicted to gain under 4 meV more in the first or 8 meV in the second (16 after its first step), and that gain is counted. One that runs out of steps may have up to 50 meV left. The size correction (after Kumagai and Oba) uses a static permittivity of 8.9 to 9.6 by axis. Of the structures in PBEsol, 60 began from random distortions, at charges of +2, +1, 0, −1, −2, −3 and −4. Where PBEsol left other forms near the best there, the lowest few were relaxed in r²SCAN too. Last, ten in PBEsol began from the best structure of a nearby charge. That stage found no clearly lower state that is counted.", "Only the nearest neighbours are listed, so longer bonds may be left out.", "Every value leaves out spin–orbit coupling, which in r²SCAN hardly changes the host's gap.", "The host was relaxed with its symmetry kept. On a coarser k-mesh that both codes took, VASP's gap with the supercell's PAW files differs from our DFT code's in HSE06 by −0.005 eV (−0.1%), and in DD-RSH-CAM by −0.019 eV (−0.3%).", "DD-RSH-CAM's share of exact exchange comes from the electronic permittivity in r²SCAN, and wasn't made self-consistent. Fitted to the screening in the random-phase approximation on r²SCAN's bands, its inverse range is 1.45 Å⁻¹.", "The search can still miss a lower structure. In 91 settled defects of a random sample, twelve further random starting structures at each charge that they held lowered the least energy at some Fermi level by over 0.1 eV in 11, in r²SCAN's first supercell. The median of those falls was 0.4 eV (17% of the gap), and the largest 1.9 eV. Counting unstable charges too, 27 of 424 states fell by over 0.1 eV. This record's values include no such further random structures.", "To scale any error here, 0.1 eV is 2% of this crystal's gap in HSE06. The tests and other runs of ours that the methods' notes cite mostly used earlier builds of the programs."], "on r²SCAN": ["Aligned by the mean electrostatic potential, HSE06's valence-band top lies 0.65 eV below r²SCAN's, and its conduction-band bottom 0.08 eV above r²SCAN's, whose gap is 4.35 eV with the supercell's settings. Unless it is said below, a deep level stays put while those edges move, so its depth changes by that edge's shift.", "With r²SCAN, VASP also relaxed the states that are stable or nearly so in a larger supercell, of 240 atoms whose images lie 14.4 Å apart, and corrected them likewise. That changed their energies by −0.10 eV at +2, −0.11 eV at +1, −0.21 eV at 0, −0.33 eV at −1, −0.35 eV at −2, −0.53 eV at −3 and −0.68 eV at −4. The results include those changes, while the structures and the relaxation that follows a capture are the first cell's. Any other charge takes the change of the nearest one that was repeated. Counting from the valence-band top, the first cell alone gave (+2/+1) at 1.39 eV; (+1/0) at 2.10 eV; (0/−2) at 4.39 eV; (−2/−4) at 4.89 eV. Not all of that is settled. A still larger cell might move (+1/0), (−2/−4) and the formation energy by up to as much again, either way.", "The level (0/−2) takes more than one electron at once, but there the charge −1 lies 0.04 eV higher, so near that a negative U isn't shown.", "At a charge of +2, it has 4 N at 2.11 Å, where B had 4 N at 1.63 to 1.71 Å. At a charge of +1, with one unpaired electron and 77% of the atoms' spin on four N, it has 4 N at 2.21 Å, where B had 4 N at 1.63 to 1.71 Å. At a charge of 0, it has 4 N at 2.28 to 2.33 Å, where B had 4 N at 1.63 to 1.71 Å. At a charge of −2, it has 3 N at 2.32 to 2.41 Å, where B had 4 N at 1.63 to 1.71 Å (of which 1 N is now 3.24 Å away), and lies 0.3 Å off the site, and one N atom has moved 1.3 Å away from the defect's site. At a charge of −4, it has 1 N at 2.28 Å, where B had 4 N at 1.63 to 1.71 Å (of which 3 N are now 3.00 to 3.10 Å away), and 3 N atoms have moved 1.3 to 1.4 Å away from the defect's site.", "These energies put the crystal 135 meV per atom above its competing phases of other formulas, so it is taken as level with them, which narrows the chemical potentials' range or fixes them.", "At a charge of +1 the defect can capture an electron from the conduction-band bottom, which frees 3.09 eV. The atoms then move, by 0.9 amu^½ Å in mass-weighted distance, and give 0.66 eV to phonons, so the emission peaks at 2.43 eV. Of that relaxation, 0.23 eV is the correction for the cell's size, mostly for the ions' polarisation beyond it. The motion and its forces are only those within the cell. By the forces that set off that motion, the phonons' mean energy is 83 meV, and so the Huang–Rhys factor is 7.9. That makes the band 0.55 eV wide at half its height in the cold, and 0.57 eV at 300 K. The two states' parabolas cross 2.3 eV up, which is the classical barrier to capture without light. Any error in HSE06's gap passes into these energies. Stiff modes rule the phonons' mean energy, so the Huang–Rhys factor is a lower bound. The electron is taken from its band's edge, though by this method it first traps itself in this crystal, by perhaps 0.32 eV, which would lower the zero-phonon line by as much. In our tests of an earlier version of this method in GaN, emission peaks were 0.15 to 0.9 eV too low, or 4 to 26% of its gap.", "Spin–orbit coupling is left out, and could move a level in the 6p shell of Bi by half an eV or more, though hardly one in its 6s shell. The search stops at a charge of −4, though the defect may have room for more electrons. So a level may be missing, and the formation energy too high where the Fermi level is high.", "At a charge of −4, but for the move of the conduction-band bottom to HSE06's, electrons are bound hardly more deeply than in the perfect crystal, if at all, and may lie on the host. So that charge isn't counted. Whether a charge more negative than −2 is stable isn't known, since that turns on an energy that this method can't give.", "These numbers aren't settled, and are only for information. With the Fermi level at the valence-band top, the formation energy came out at 15.69 eV at a charge of −3 and 20.28 eV at −4. Counted from the valence-band top, the runs put the level (−2/−4) at 4.73 eV.", "N₂ is taken as no richer than at 1000 K and 1 bar, and all else is at 0 K. With the Fermi level less than 0.60 eV above the valence-band top its energy is below zero, so it would form until it had pushed the Fermi level back. No growth is in equilibrium with so unstable a crystal. ", "The supercell's shape and volume were held, and the strain around this Bi reaches its images, so the formation energies may be too high or too low.", "HSE06 often makes so wide a gap too narrow, by a few tenths of an eV or, in the widest, by over 2 eV, so levels may lie further from one edge or both than is given, and one just inside the true gap may be missed. The edges' error also passes into the formation energies of charged states, and of those with a shallow or localised carrier.", "The chemical potentials rest on energies at 0 K in r²SCAN, by our DFT code, of the elements, the host and any competing phases, each relaxed within its symmetry and searched for lower magnetic states in small cells. Those phases were picked from lists of known and predicted crystals by earlier calculations and learned potentials' estimates, so one may have been missed. Unmeasured cells that seem to be only the host with a little of the guest weren't counted."], "on HSE06": ["Our DFT code then relaxed the perfect cell and seven of the defect's structures in HSE06, on the same lattice. The perfect cell's atoms moved by up to 0.01 Å, which gained 0.01 eV, and the defect's structures were given the same moves beforehand. The valence-band top and the gap of 5.04 eV are HSE06's by our DFT code for the crystal's own cell, whose atoms were relaxed likewise, but on a k-mesh and with its symmetry kept. That narrowed the gap by 0.04 eV.", "The study in r²SCAN has these doubts. At a charge of −4, but for the move of the conduction-band bottom to HSE06's, electrons are bound hardly more deeply than in the perfect crystal, if at all, and may lie on the host. So that charge isn't counted. Whether a charge more negative than −2 is stable isn't known, since that turns on an energy that this method can't give. The hybrid started only from its structures, so a level beside a charge of −4 isn't settled here either.", "At each structure's end our DFT code searched for a lower electronic state, with the net spin free. The atoms were held in that search, so it can miss a state that is lower only once they have moved. For the states that count it found none more than 0.03 eV lower.", "With r²SCAN, VASP also relaxed the states that are stable or nearly so in a larger supercell, of 240 atoms whose images lie 14.4 Å apart, and corrected them likewise. That changed their energies by −0.10 eV at +2, −0.11 eV at +1, −0.21 eV at 0, −0.33 eV at −1, −0.35 eV at −2, −0.53 eV at −3 and −0.68 eV at −4. HSE06 wasn't run in that cell, and its energies at those charges are given the same changes. A still larger cell might move a level by up to as much again, either way. Any other charge takes the change of the nearest one that was repeated.", "As the Fermi level rises through the gap, the defect's charge seems to go from +2 to +1, then 0, then −2, then −4. (+2/+1) lies 1.46 eV above the valence-band top and 3.59 eV below the conduction-band bottom. (+1/0) lies 1.92 eV above the valence-band top and 3.12 eV below the conduction-band bottom. (0/−2) lies 4.09 eV above the valence-band top and 0.95 eV below the conduction-band bottom. It takes more than one electron at once (negative U), and there the charge −1 lies 0.10 eV higher. (−2/−4) isn't settled, and came out 4.44 eV above the valence-band top and 0.60 eV below the conduction-band bottom. It takes more than one electron at once (negative U), and there the charge −3 lies 0.17 eV higher.", "Counting from the valence-band top, the study from r²SCAN's energies, in HSE06's gap of 5.08 eV on r²SCAN's structure, has (+2/+1) at 1.38 eV; (+1/0) at 2.00 eV; (0/−2) at 4.33 eV; (−2/−4) at 4.73 eV. Not all of that study's levels are settled.", "At a charge of +2, it has 4 N at 2.09 Å, where B had 4 N at 1.63 to 1.71 Å. At a charge of +1, with one unpaired electron and 79% of the atoms' spin on four N and one Bi, it has 4 N at 2.18 to 2.21 Å, where B had 4 N at 1.63 to 1.71 Å. At a charge of 0, it has 4 N at 2.24 to 2.33 Å, where B had 4 N at 1.63 to 1.71 Å. At a charge of −2, it has 3 N at 2.29 to 2.40 Å, where B had 4 N at 1.63 to 1.71 Å (of which 1 N is now 3.25 Å away), and lies 0.3 Å off the site, and one N atom has moved 1.3 Å away from the defect's site. At a charge of −4, it has 1 N at 2.25 Å, where B had 4 N at 1.63 to 1.71 Å (of which 3 N are now 3.02 to 3.11 Å away), and 3 N atoms have moved 1.3 to 1.4 Å away from the defect's site.", "The defect's own relaxation in HSE06 gained 0.03 eV at +2, 0.01 eV at +1, 0.01 eV at 0, 0.01 eV at −1, 0.02 eV at −2, 0.02 eV at −3 and 0.02 eV at −4.", "At a charge of +1 the defect can capture an electron from the conduction-band bottom, which frees 3.12 eV. The atoms then move, by 0.9 amu^½ Å in mass-weighted distance, and give 0.72 eV to phonons, so the emission peaks at 2.40 eV. Of that relaxation, 0.23 eV is the correction for the cell's size, mostly for the ions' polarisation beyond it. The motion and its forces are only those within the cell. By the forces that set off that motion, the phonons' mean energy is 83 meV, and so the Huang–Rhys factor is 8.7. That makes the band 0.58 eV wide at half its height in the cold, and 0.60 eV at 300 K. The two states' parabolas cross 2.0 eV up, which is the classical barrier to capture without light. Any error in HSE06's gap passes into these energies. Stiff modes rule the phonons' mean energy, so the Huang–Rhys factor is a lower bound. This hybrid's light, as it's calculated here, wasn't checked against measurement.", "Spin–orbit coupling is left out, and could move a level in the 6p shell of Bi by half an eV or more, though hardly one in its 6s shell. The search stops at a charge of −4, though the defect may have room for more electrons. So a level may be missing where the Fermi level is high.", "HSE06 often makes so wide a gap too narrow, by a few tenths of an eV or, in the widest, by over 2 eV, so levels may lie further from one edge or both than is given, and one just inside the true gap may be missed."], "on DD-RSH-CAM": ["Our DFT code then relaxed the perfect cell and seven of the defect's structures in DD-RSH-CAM, on the same lattice. The perfect cell's atoms hardly moved. The valence-band top and the gap of 5.89 eV are DD-RSH-CAM's by our DFT code for the crystal's own cell, whose atoms were relaxed likewise, but on a k-mesh and with its symmetry kept. That hardly changed the gap. DD-RSH-CAM's share of exact exchange falls from 100% at short range to 23% at long range, which is the inverse of the crystal's electronic permittivity, and is half way between at 0.3 Å.", "The study in r²SCAN has these doubts. At a charge of −4, but for the move of the conduction-band bottom to HSE06's, electrons are bound hardly more deeply than in the perfect crystal, if at all, and may lie on the host. So that charge isn't counted. Whether a charge more negative than −2 is stable isn't known, since that turns on an energy that this method can't give. The hybrid started only from its structures, so a level beside a charge of −4 isn't settled here either.", "At each structure's end our DFT code searched for a lower electronic state, with the net spin free. The atoms were held in that search, so it can miss a state that is lower only once they have moved. For the states that count it found none more than 0.03 eV lower.", "With r²SCAN, VASP also relaxed the states that are stable or nearly so in a larger supercell, of 240 atoms whose images lie 14.4 Å apart, and corrected them likewise. That changed their energies by −0.10 eV at +2, −0.11 eV at +1, −0.21 eV at 0, −0.33 eV at −1, −0.35 eV at −2, −0.53 eV at −3 and −0.68 eV at −4. DD-RSH-CAM wasn't run in that cell, and its energies at those charges are given the same changes. A still larger cell might move a level by up to as much again, either way. Any other charge takes the change of the nearest one that was repeated.", "As the Fermi level rises through the gap, the defect's charge seems to go from +2 to +1, then 0, then −2, then −4. (+2/+1) lies 2.08 eV above the valence-band top and 3.81 eV below the conduction-band bottom. (+1/0) lies 2.59 eV above the valence-band top and 3.30 eV below the conduction-band bottom. (0/−2) lies 4.66 eV above the valence-band top and 1.24 eV below the conduction-band bottom. It takes more than one electron at once, but there the charge −1 lies 0.09 eV higher, so near that a negative U isn't shown. (−2/−4) isn't settled, and came out 5.04 eV above the valence-band top and 0.85 eV below the conduction-band bottom. It takes more than one electron at once (negative U), and there the charge −3 lies 0.16 eV higher.", "Counting from the valence-band top, the study from r²SCAN's energies, in HSE06's gap of 5.1 eV, has (+2/+1) at 1.38 eV; (+1/0) at 2.00 eV; (0/−2) at 4.33 eV; (−2/−4) at 4.73 eV. That puts (+2/+1) 3.70 eV, (+1/0) 3.09 eV, (0/−2) 0.76 eV and (−2/−4) 0.36 eV below HSE06's conduction-band bottom. Not all of that study's levels are settled.", "At a charge of +2, it has 4 N at 2.08 Å, where B had 4 N at 1.63 to 1.71 Å. At a charge of +1, with one unpaired electron and 80% of the atoms' spin on four N and one Bi, it has 4 N at 2.17 to 2.20 Å, where B had 4 N at 1.63 to 1.71 Å. At a charge of 0, it has 4 N at 2.25 to 2.33 Å, where B had 4 N at 1.63 to 1.71 Å. At a charge of −2, it has 3 N at 2.29 to 2.40 Å, where B had 4 N at 1.63 to 1.71 Å (of which 1 N is now 3.24 Å away), and lies 0.3 Å off the site, and one N atom has moved 1.3 Å away from the defect's site. At a charge of −4, it has 1 N at 2.25 Å, where B had 4 N at 1.63 to 1.71 Å (of which 3 N are now 3.02 to 3.11 Å away), and 3 N atoms have moved 1.3 to 1.4 Å away from the defect's site.", "The defect's own relaxation in DD-RSH-CAM gained 0.04 eV at +2, 0.02 eV at +1, 0.02 eV at 0, 0.02 eV at −1, 0.03 eV at −2, 0.02 eV at −3 and 0.02 eV at −4.", "At a charge of +1 the defect can capture an electron from the conduction-band bottom, which frees 3.30 eV. The atoms then move, by 1.0 amu^½ Å in mass-weighted distance, and give 0.73 eV to phonons, so the emission peaks at 2.57 eV. Of that relaxation, 0.23 eV is the correction for the cell's size, mostly for the ions' polarisation beyond it. The motion and its forces are only those within the cell. By the forces that set off that motion, the phonons' mean energy is 83 meV, and so the Huang–Rhys factor is 8.8. That makes the band 0.58 eV wide at half its height in the cold, and 0.60 eV at 300 K. The two states' parabolas cross 2.3 eV up, which is the classical barrier to capture without light. Any error in DD-RSH-CAM's gap passes into these energies. Stiff modes rule the phonons' mean energy, so the Huang–Rhys factor is a lower bound. This hybrid's light, as it's calculated here, wasn't checked against measurement.", "Spin–orbit coupling is left out, and could move a level in the 6p shell of Bi by half an eV or more, though hardly one in its 6s shell. The search stops at a charge of −4, though the defect may have room for more electrons. So a level may be missing where the Fermi level is high."]}, "run_times": ["HSE06 single point, with a search for lower states, in our DFT code, 2 runs (96 atoms): 85 to 156 s each on 8 vCPUs (AMD EPYC, Intel Xeon).", "HSE06 relaxation, with a search for lower states, in our DFT code, 8 runs (96 atoms): 151 to 1,070 s each on 8 vCPUs (AMD EPYC, Intel Xeon).", "HSE06 band edges of the host in our DFT code (16 atoms): 18 s on 16 vCPUs (AMD EPYC).", "HSE06 relaxation of the host's own cell in our DFT code (16 atoms): 50 s on 8 vCPUs (AMD EPYC).", "HSE06 band edges of the host in our DFT code (16 atoms): 128 s on 8 vCPUs (Intel Xeon).", "DD-RSH-CAM single point, with a search for lower states, in our DFT code, 2 runs (96 atoms): 243 to 257 s each on 8 vCPUs (AMD EPYC, Intel Xeon).", "DD-RSH-CAM relaxation, with a search for lower states, in our DFT code, 8 runs (96 atoms): 151 to 1,675 s each on 8 vCPUs (AMD EPYC, Intel Xeon).", "DD-RSH-CAM band edges of the host in our DFT code (16 atoms): 27 s on 16 vCPUs (AMD EPYC).", "DD-RSH-CAM relaxation of the host's own cell in our DFT code (16 atoms): 93 s on 8 vCPUs (AMD EPYC).", "DD-RSH-CAM band edges of the host in our DFT code (16 atoms): 83 s on 8 vCPUs (AMD EPYC).", "HSE06 single point of a reference in our DFT code, 2 runs (2 to 12 atoms): 19 to 55 s each on 8 vCPUs (AMD EPYC, Intel Xeon).", "r²SCAN single point, with a search for lower states, in our DFT code, 6 runs (96 atoms): 30 to 238 s each on 8 vCPUs (AMD EPYC, Intel Xeon).", "r²SCAN single point of a reference in our DFT code, 2 runs (2 to 12 atoms): 3 to 7 s each on 8 vCPUs (AMD EPYC).", "G₀W₀ of the host in our DFT code (16 atoms): 20 s on 16 vCPUs (AMD EPYC).", "G₀W₀ of a doped supercell in our DFT code, 4 runs (96 atoms): 53 to 152 s each on 16 vCPUs (AMD EPYC)."]}